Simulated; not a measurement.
{"formula": "Ag(NO3)2", "space_group": "C2/c", "property": "surface energy and band edges", "of": {"face": "(0 2 1)", "termination": "O (out of 3 O), with O at 0.14 Å, half a plane of N2O2 at 0.86 Å, N at 1.24 Å, 2 O (out of 3 O) at 1.73 Å and O at 2.06 Å beneath it as cut"}, "method": {"name": "r²SCAN+rVV10 on a slab", "program": "dft"}, "notes": ["The cut isn't flat, but goes round some atoms.", "The cut breaks 9.3 Ag–O (2.16 to 2.61 Å) bonds per nm², for the two new faces together.", "The slab is bare and stoichiometric. A learned potential (PET-OMat) chose its cut and starting positions, from which r²SCAN+rVV10 relaxed it, with its middle held.", "The remaining notes are on the crystal's structure and ground state.", "A non-collinear magnetic order, of which none was calculated, may be lower.", "Without a U, the gap in r²SCAN+rVV10 of a compound with moments on an open d shell can be several times too narrow.", "r²SCAN+rVV10 can choose the wrong magnetic order, or give one to a crystal that really has none."], "caution": "Some of these results are doubtful; see the notes after them.", "structure": {"cell": {"a": 8.279, "b": 9.443, "c": 7.256, "beta": 120.66}, "sites": [["Ag", "4e", 0, 0.0916, 0.25], ["N", "8f", 0.2396, 0.3442, 0.2069], ["O", "8f", 0.1246, 0.0755, 0.6604], ["O", "8f", 0.1449, 0.3715, 0.0185], ["O", "8f", 0.2212, 0.237, 0.2975]], "relaxed_in": "r²SCAN+rVV10", "starting_structure": "a calculated one from the Alexandria database", "slab": {"atoms": 216, "thickness_A": 22.6, "surface_cell": {"a": 8.28, "b": 15.68, "gamma": 86.8}}}, "values": {"surface_energy_J_per_m2": null, "ionisation_energy_eV": null, "electron_affinity_eV": null}, "ground_state": {"method": "r²SCAN+rVV10", "program": "dft", "energy_above_hull_meV_per_atom": 52, "magnetic_order": "antiferromagnetic"}, "notes_on_the_results": {"notes": ["More than 3.5 Å below the face, neighbouring atoms move 0.8 Å against each other as the slab relaxes, so it may no longer be a piece of this crystal. So its figures are unreliable, and none is given as a value.", "The remaining notes are on the crystal's structure and ground state.", "The crystal's strongest bonds, judged by their lengths, formed layers before its relaxation, and now form a three-dimensional network.", "The crystal lies 52 meV per atom above another structure of this formula, one built by analogy with a form of PdN₂O₆, in space group P2_1/c."], "on_the_method": {"known_error": "None applies, since it gives no value."}}, "run_times": {"this_property": ["The learned potential PET-OMat, first guess at the structure, which DFT may not use (36 atoms): 10 s on 4 vCPUs (Intel Xeon).", "The learned potential PET-OMat, screening and relaxations of candidate slabs, 6 runs: from 7 s (at most 96 atoms) to 13 min (at most 200 atoms, 8 faces) on 16 vCPUs (Intel Xeon), summing to 27 min.", "r²SCAN+rVV10 relaxation in a fixed cell, 7 runs (spin-polarised, cell with vacuum): from 5.8 min (72 atoms, 9 k-points, 21 steps) to 27 min (108 atoms, 8 k-points, 34 steps) on 16 vCPUs, summing to 2.1 h.", "r²SCAN+rVV10 relaxation in a fixed cell (216 atoms, 15 k-points, spin-polarised, cell with vacuum, 7 steps): 21 min on 32 vCPUs (Intel Xeon).", "r²SCAN+rVV10 single point, 10 runs (spin-polarised): from 25 s (36 atoms, 72 k-points) to 12 min (216 atoms, 8 k-points, cell with vacuum) on 16 vCPUs, summing to 46 min.", "r²SCAN+rVV10 single point (216 atoms, 28 k-points, spin-polarised, cell with vacuum): 21 min on 32 vCPUs (Intel Xeon).", "r²SCAN+rVV10 single point with band energies, 3 runs (spin-polarised): from 13 s (36 atoms, 20 k-points, bands at 1 k-point) to 18 min (216 atoms, 8 k-points, bands at 17 k-points, cell with vacuum) on 16 vCPUs (Intel Xeon), summing to 18 min.", "HSE06 single point with band energies (36 atoms, 20 k-points, bands at 1 k-point, spin-polarised): 79 s on 16 vCPUs (Intel Xeon).", "Together these used 81 vCPU-hours.", "These runs were for 5 cuts of its faces together."]}}